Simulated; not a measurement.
{"formula": "Pb4ZrTi3O12", "space_group": "I4mm", "property": "Seebeck coefficient against doping and temperature", "of": {"carriers": "electrons"}, "method": {"name": "Boltzmann equation at a constant relaxation time, on HSE06's bands with spin–orbit coupling, as our own script fitted them to its levels and r²SCAN's", "program": "The DFT code and BoltzTraP2 26.3.1"}, "notes": ["BoltzTraP2 interpolated the bands from 108 k-points that symmetry leaves distinct, and misses further points near the edges by about 2 meV.", "Each mass is that of one parabolic band with as many electrons and the same conductivity or Seebeck coefficient.", "The values without an axis are for grains of all orientations side by side.", "While one sign of carrier conducts, the coefficient depends on how the relaxation time changes with energy, and not on its length. The second set of values has scattering in proportion to the density of states, which in doped crystals missed measurements by more, nearly always falling short, and sometimes had the wrong sign.", "The highest power factor is sought among the dopings of 10¹⁷ to 10²¹ per cm³ that give the coefficient the carriers' own sign, and leave the Fermi level within 0.5 eV of the gap.", "Doping only moves the Fermi level in the static crystal's bands, which is crude at 10²¹ per cm³. Phonon drag and polarons are left out, and whether the crystal can be so doped or so heated isn't calculated.", "The remaining notes are on the crystal's structure and ground state.", "The gap in r²SCAN is typically 20 to 30% too narrow, by our tests."], "caution": "Some of these results are doubtful; see the notes after them.", "structure": {"cell": {"a": 7.869, "c": 8.669}, "sites": [["Pb", "8c", 0.241, 0.241, 0], ["Zr", "2a", 0, 0, 0.2853], ["Ti", "2a", 0, 0, 0.7703], ["Ti", "4b", 0, 0.5, 0.2744], ["O", "2a", 0, 0, 0.0594], ["O", "2a", 0, 0, 0.5675], ["O", "4b", 0, 0.5, 0.0734], ["O", "8d", 0.2482, 0, 0.8185], ["O", "8d", 0.2601, 0, 0.3261]], "relaxed_in": "r²SCAN", "starting_structure": "an ordered model of a disordered alloy, made by putting other elements into a structure from the Materials Project or the Crystallography Open Database and relaxing it with the learned potential PET-OMat"}, "values": {"net_doping_per_cm3": [1e+18, 1e+19, 1e+20, 1e+21], "seebeck_coefficient_microvolt_per_K": {"300 K": [-582, -390, -216, -54], "600 K": [-678, -480, -284, -99], "900 K": [-718, -519, -322, -129]}, "seebeck_coefficient_with_scattering_by_density_of_states_microvolt_per_K": {"300 K": [-398, -213, -110, -43], "600 K": [-582, -387, -214, -76], "900 K": [-658, -460, -270, -98]}, "seebeck_coefficient_by_axis_microvolt_per_K": {"a": {"300 K": [-588, -395, -219, -54], "600 K": [-679, -481, -285, -98], "900 K": [-717, -519, -321, -127]}, "c": {"300 K": [-536, -343, -180, -63], "600 K": [-664, -467, -277, -110], "900 K": [-724, -526, -330, -150]}}, "conductivity_over_relaxation_time_1e18_per_ohm_m_s": {"300 K": [0.032, 0.31, 2.9, 27], "600 K": [0.028, 0.28, 2.8, 26], "900 K": [0.026, 0.26, 2.6, 24]}, "conductivity_over_relaxation_time_by_axis_1e18_per_ohm_m_s": {"a": {"300 K": [0.042, 0.42, 4.0, 38], "600 K": [0.039, 0.39, 3.9, 36], "900 K": [0.036, 0.36, 3.6, 33]}, "c": {"300 K": [0.0099, 0.095, 0.76, 6.1], "600 K": [0.0069, 0.069, 0.66, 6.0], "900 K": [0.0063, 0.063, 0.62, 5.9]}}, "fermi_level_above_the_conduction_band_bottom_eV": {"300 K": [-0.08, -0.02, 0.04, 0.18], "600 K": [-0.26, -0.14, -0.01, 0.17], "900 K": [-0.44, -0.27, -0.08, 0.15]}, "conductivity_mass_in_electron_masses": {"300 K": [0.89, 0.91, 0.96, 1.0], "600 K": [0.99, 1.0, 1.0, 1.1], "900 K": [1.1, 1.1, 1.1, 1.2]}, "seebeck_mass_in_electron_masses": {"300 K": [2.0, 2.1, 2.4, 1.8], "600 K": [2.1, 2.1, 2.1, 1.8], "900 K": [1.9, 1.9, 1.9, 1.6]}, "highest_power_factor_over_relaxation_time_1e10_W_per_m_K2_s": {"300 K": 16, "600 K": 31, "900 K": 43}, "doping_at_that_power_factor_per_cm3": {"300 K": 2e+20, "600 K": 4e+20, "900 K": 6e+20}, "seebeck_coefficient_at_that_power_factor_microvolt_per_K": {"300 K": -153, "600 K": -167, "900 K": -176}, "gap_of_these_bands_eV": 3.25}, "ground_state": {"method": "r²SCAN", "program": "dft", "energy_above_hull_meV_per_atom": 17, "magnetic_order": "none"}, "notes_on_the_results": {"notes": ["The bands are r²SCAN's, corrected by a fit to HSE06's own levels at 47 k-points. Near the edges the fit misses a point that is left out of it by about 12 meV, on average.", "The bands have a gap of 3.25 eV, against a gap of 2.40 eV in r²SCAN with spin–orbit coupling.", "Within 0.3 eV of their bottom, the conduction bands have minima at the zone-boundary point k = (0, 0, 1) (one valley) and at the zone-boundary point k = (0, 0, 1) (one valley, 0.05 eV higher). Here k is in the reciprocal axes of the conventional cell. Valleys with a barrier of under 15 meV between them count as one."], "on_the_method": {"known_error": "In our only tests with gaps over 1 eV in r²SCAN, on three oxides and TiCoSb, whose gaps reach 2.2 eV, it fell short of all 14 measured coefficients, typically by a third."}}, "run_times": {"this_property": ["r²SCAN+SOC single point with band energies, 5 runs (20 atoms, 32 k-points): from 17 s (bands at 5 k-points) to 71 s (bands at 80 k-points) on 16 vCPUs (AMD EPYC), summing to 2.6 min.", "Gaussian-process model of a hybrid's correction to the bands, 4 runs: 2 to 3 s each on 4 vCPUs (AMD EPYC), summing to 9 s.", "HSE06+SOC single point with band energies, 4 runs (20 atoms, 16 k-points, light settings): from 2.1 min (bands at 9 k-points) to 3.7 min (bands at 12 k-points) on 32 vCPUs (AMD EPYC), summing to 11 min.", "BoltzTraP2, band interpolation and Boltzmann transport (20 atoms, 26 bands, 108 irreducible k-points): 10 s on 4 vCPUs (AMD EPYC).", "BoltzTraP2, band interpolation and search for valleys (20 atoms, 26 bands, 108 irreducible k-points): 3 s on 4 vCPUs (AMD EPYC).", "Together these used 6.9 vCPU-hours."]}}